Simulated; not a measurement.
{"formula": "YCu2GaAl", "space_group": "P4/nmm", "property": "electric field gradients and quadrupole couplings", "method": {"name": "r²SCAN", "program": "dft", "known_error": "In our tests on 74 crystals, 83 quadrupole couplings of various elements lay typically 10% from the measured ones, and within 25% four times in five, though small ones can be far off."}, "caution": "Some of these results are doubtful; see the notes after them.", "structure": {"origin_choice": 2, "cell": {"a": 4.084, "c": 10.141}, "sites": [["Y", "2c", 0.25, 0.25, 0.2439], ["Cu", "2a", 0.75, 0.25, 0], ["Cu", "2c", 0.25, 0.25, 0.6361], ["Ga", "2c", 0.25, 0.25, 0.8706], ["Al", "2b", 0.75, 0.25, 0.5]], "relaxed_in": "r²SCAN", "starting_structure": "a calculated one from the Open Quantum Materials Database"}, "values": {"sites": null}, "ground_state": {"method": "r²SCAN", "program": "dft", "energy_above_hull_meV_per_atom": 13, "magnetic_order": "none"}, "notes_on_the_results": {"notes": ["The gradients are for atoms at rest. Vzz is the tensor's principal value of largest size, in 10²¹ V/m², and η its asymmetry. C_Q is the size of eQVzz/h, for ⁶³Cu, which has spin 3/2 and Q = −220 mb (Stone, IAEA, INDC(NDS)-0833, 2021). A site's number counts its element's sites in the structure's order. None is given as a value, since a gradient at Cu didn't settle.", "The gradient at Cu1 didn't settle, since its Vzz of about −0.27 changes by 0.10 on a coarser mesh of k-points.", "At Cu2, Vzz = +1.08 along c (towards a neighbouring Ga) and η = 0, so ⁶³Cu has C_Q = 5.75 MHz and its NQR line at 2.88 MHz. A coarser mesh of k-points changes it by 7%.", "By Löwdin's projections, Cu2's d orbitals hold 9.69 electrons, and dxy + dx²−y² − (dxz + dyz)/2 − dz² is 0.00, with z along the axis of Vzz. These counts move charge from anions to cations, so they compare only between sites with like neighbours, and to about 0.03 electron. A positive imbalance makes Vzz more positive, but uneven p orbitals, which aren't counted, often outweigh it.", "Vzz at other sites: Y +2.95, Ga +1.52, Al −0.77.", "At another element's site that isn't called unsure, a coarser mesh of k-points may change the gradient by up to a quarter, or by 0.04 × 10²¹ V/m² where it is small."]}, "run_times": {"this_property": ["r²SCAN single point with electric field gradients, 2 runs (10 atoms): 12 s (1,152 k-points) and 17 s (2,312 k-points) on 16 vCPUs (AMD EPYC).", "r²SCAN single point (10 atoms, 576 k-points): 30 s on 4 vCPUs (AMD EPYC).", "Together these used 9.7 vCPU-minutes."]}}